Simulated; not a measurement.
{"formula": "Ti6NiSb2", "space_group": "P-62m", "property": "Bader charges", "method": {"name": "r²SCAN, with Bader's analysis of the density", "program": "our DFT code", "known_error": "In our tests on over 100 crystals, our DFT code's and VASP's mean charges of an element differed by 0.01 e in the median, and by about 0.3 e at most, in perchlorates, where our DFT code's match a calculation with all the electrons."}, "notes": ["A Bader charge is not an oxidation state: in a salt it's usually smaller, and in an alloy it also counts how the atoms share the space.", "Our own script averages the atoms' charges, and gives any maximum of the density on a bond between two like atoms of a non-metal or metalloid to those atoms.", "Electrons between the atoms, as in an electride, count as an atom's unless the density has a maximum there.", "The values leave out spin–orbit coupling."], "caution": "The crystal's structure or ground state is in some doubt; see the notes after the results.", "structure": {"cell": {"a": 7.238, "c": 3.463}, "sites": [["Ti", "3f", 0.3928, 0, 0], ["Ti", "3g", 0.7627, 0, 0.5], ["Ni", "1a", 0, 0, 0], ["Sb", "2d", "1/3", "2/3", 0.5]], "relaxed_in": "r²SCAN", "starting_structure": "a calculated one from the Open Quantum Materials Database"}, "values": {"mean_charges_e": {"Ti": 1.02, "Ni": -2.39, "Sb": -1.86}, "mean_basin_volumes_Å3": {"Ti": 12.8, "Ni": 21.7, "Sb": 29.4}}, "ground_state": {"method": "r²SCAN", "program": "our DFT code", "energy_above_hull_meV_per_atom": 0, "magnetic_order": "antiferromagnetic"}, "notes_on_the_results": {"notes": ["The remaining notes are on the crystal's structure and ground state.", "Only some starts reach its moments, and DFT often gives such a metal moments that the real one lacks, so this one's may not be real.", "In its magnetic order, a distortion strains the crystal by up to 0.2%, which is averaged out in the structure that is given."]}, "run_times": {"this_property": ["Our DFT code, r²SCAN single point with Bader charges (18 atoms, 512 k-points, spin-polarised): 2.5 min on 16 vCPUs (AMD EPYC)."]}}